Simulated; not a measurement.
{"defect": "a vacancy of N", "place": "4.3 Å inside the electrode from interface 1", "stack": "amorphous ZrO₂ between TiN(001) electrodes with 5.2 more O per nm²", "series": ["A vacancy of N, in a stack of amorphous ZrO₂ between TiN(001) electrodes with 5.2 more O per nm², by its depth"], "model": "The clean cell has 298 atoms and an area of 116 Å², with sides of 10.8 and 10.8 Å. It repeats the electrode and the oxide with no vacuum, so it's a shorted capacitor with two interfaces, whose outer planes of metal are 19.7 Å apart. The electrode is 5 atomic planes of rock-salt TiN(001). It has r²SCAN's lattice. The oxide has 6 O atoms beyond its formula for each interface. So thin a glass lies partly in layers along the electrodes. The learned potential PET-MAD melted the oxide and cooled it over 19 ps to its bulk's density, with springs that kept the electrode whole and the layers from mixing. r²SCAN took the lowest of 3 such stacks, tried 28 local disturbances on it (none of the last round lowered it by over 0.06 eV), and relaxed its atoms and period. It is one model, and a real interface has many structures. A barrier comes from a straight line through the oxide's inner potentials, extended towards the metal, though in a glass they can bend. ", "method": "Plane-wave PAW DFT, with waves that fade out about a cutoff of 510 eV and end at 561, a shifted 2×2×1 k-mesh and 0.2 eV of Gaussian smearing, extrapolated to none. The meta-GGA r²SCAN relaxed all the atoms. The screened hybrid HSE06, the meta-GGA LAK and the GGA PBEsol are single points on its structures. Each functional's last run had a search for lower electronic states, and a free spin unless a note says otherwise. A hybrid gives the oxide the widest gap of these, and is the least suited to the metal. The learned potential PET-MAD relaxed 16 starts at this site. r²SCAN relaxed 1 of the resulting forms. Before r²SCAN's lowest form was chosen, another learned potential relaxed 64 distortions of the best so far, which gave no new form to try. The lattice is the clean stack's. Every formation energy includes r²SCAN's step to a 4×4×1 mesh, which is −0.17 eV. The oxide's band edges are its bulk's in the same functional, lined up by the potential at its inner atoms. A glass's lie in the tails of its bands. The cell is neutral, so any charge on the defect comes from the electrodes, whose Fermi level sets it. Every value is for this cell's 8.6 × 10¹³ defects per cm², with no correction to a lone defect. Inside the oxide that density favours smaller charges, lowers a positive defect's levels and raises a negative one's. No value has vibrations or temperature.", "known_errors": "Against 10 measured barriers for electrons, in stacks with stoichiometric interfaces, HSE06 was 1.34 eV off on average (42% of their size), mostly too low. That failed our check, as it did no better between like cases than predicting no change. Against 8 measured barriers for electrons, in stacks with oxidised interfaces, HSE06 was 0.80 eV off on average (25% of their size), mostly too low. That failed our check, as it did no better between like cases than predicting no change. A defect's shift of the barrier had the measured sign in 9 of 9 cases in HSE06, as a median over sites, though 7 of those medians were under 0.1 eV. No formation energy or size of a shift was checked. Where this model's barriers differ from a real gate's, a defect inside the oxide can take another charge there, and its energy differs by about its charge times that. In r²SCAN, doubling the cell's area (at one k-point) lowered the formation energies of charged defects inside the oxide by 0.07 to 0.21 eV in HfO₂ (four cases, averaging 3.5% of their mean size) and by 0.4 to 0.5 eV in SiO₂ (three, 23%). It moved two in amorphous Al₂O₃ by −0.1 and +0.7 eV, the second of which had rebuilt the small cell's glass, and two at an interface by up to 0.06 eV. A harder search, from other random starts, agreed within 0.02 eV in 22 of 23 sampled cases, and lowered one O vacancy in a glass by 1.4 eV (23%). Both used only PET-MAD. Further starts from another learned potential lowered 5 of 50 cases by over 0.1 eV, by a median of 0.4 eV (19%) and up to 4.8, and the method says whether this case had those. No search annealed, so a lower form can still be missed, above all in a glass.", "notes": ["In HSE06, LAK and r²SCAN the program warned that some Bader basins are unstable, as they can be in a metal, so those atoms' charges are less sure."], "conventions": "A formation energy exchanges atoms with N₂ molecules. Edges and peaks count from the Fermi level, and the near atoms' places from the defect, with z rising through the oxide from interface 1 to 2. The barrier runs from the Fermi level to the oxide's conduction edge. The bands' shift fades towards a far electrode because the two are shorted. The barrier's shift follows that of the bands back to the nearer interface, and a positive one raises the electrode's effective work function.", "the_site_in_the_clean_stack_in_r²SCAN": [{"atom": "N75", "bonds_angstrom": ["Ti 2.09", "Ti 2.11", "Ti 2.11", "Ti 2.11", "Ti 2.12", "Ti 2.12"], "bader_charge": -1.85}], "formation_energy_eV": {"HSE06": 2.9, "LAK": 3.05, "r²SCAN": 3.19, "PBEsol": 2.95}, "electron_barrier_of_the_clean_interface_eV": {"HSE06": 2.13, "LAK": 1.77, "r²SCAN": 1.78, "PBEsol": 1.55}, "shift_of_that_barrier_eV": {"HSE06": 0.03, "LAK": 0.02, "r²SCAN": 0.02, "PBEsol": 0.03}, "agreement_of_the_functionals": {"formation_energy": "the same sign in all, with a spread of 0.29 eV, or 10% of its mean size", "shift_of_the_barrier": "within 0.02 eV of zero in some, with a spread of 0.01 eV"}, "relaxed_structure": {"r²SCAN": {"bonds_angstrom": {"Ti104": {"N98": 2.06, "N127": 2.08, "N85": 2.1, "N99": 2.12, "N103": 2.16}, "Ti52": {"N23": 1.95, "N51": 2.06, "N47": 2.09, "N33": 2.13, "N46": 2.16}, "Ti77": {"N70": 2.05, "N69": 2.11, "N99": 2.12, "N59": 2.13, "N47": 2.19}, "Ti67": {"N62": 2.06, "N63": 2.1, "N33": 2.14, "N56": 2.14, "N85": 2.16}, "Ti78": {"N53": 2.05, "N59": 2.11, "N103": 2.11, "N63": 2.13, "N51": 2.15}, "Ti76": {"N68": 2.06, "N46": 2.07, "N56": 2.11, "N69": 2.13, "N98": 2.16}}, "distances_across_the_vacancy_angstrom": {"Ti52–Ti78": {"now": 3.05, "clean": 2.96}, "Ti52–Ti77": {"now": 3.07, "clean": 2.96}, "Ti104–Ti77": {"now": 3.11, "clean": 2.98}, "Ti52–Ti76": {"now": 3.08, "clean": 2.98}, "Ti52–Ti67": {"now": 3.07, "clean": 2.98}, "Ti104–Ti76": {"now": 3.11, "clean": 2.99}}, "largest_move_of_a_host_atom_angstrom": {"within 5 Å": 0.1, "beyond": 0.03}, "near_atoms_angstrom": {"Ti52": [-0.05, 0.01, -2.18], "Ti67": [0.41, -2.14, -0.04], "Ti76": [2.15, 0.42, -0.06], "Ti77": [-0.42, 2.15, 0.0], "Ti78": [-2.15, -0.42, 0.0], "Ti104": [0.05, 0.0, 2.2], "N98": [2.07, 0.4, 2.1], "N103": [-2.07, -0.42, 2.11], "N59": [-2.49, 1.65, -0.06], "N85": [0.41, -2.07, 2.12], "N99": [-0.41, 2.07, 2.12], "N69": [1.66, 2.5, -0.03], "N46": [2.07, 0.41, -2.13], "N63": [-1.66, -2.49, -0.04], "N56": [2.5, -1.66, -0.01], "N51": [-2.07, -0.41, -2.15], "N33": [0.4, -2.07, -2.18], "N47": [-0.43, 2.07, -2.19], "N23": [0.02, -0.03, -4.12], "N53": [-4.16, -0.83, -0.05], "N62": [0.82, -4.16, -0.04], "N70": [-0.83, 4.16, -0.04], "N68": [4.16, 0.82, -0.04], "N127": [0.05, 0.01, 4.27]}}}, "electrons": {"HSE06": {"oxide_edges_nearest_the_defect_in_the_clean_stack_eV": {"valence": -2.93, "conduction": 2.13}, "bader_charges": {"Ti104": 1.71, "Ti52": 1.7, "Ti77": 1.55, "Ti67": 1.54, "Ti78": 1.59, "Ti76": 1.58}, "their_changes_from_the_clean_stack": {"Ti104": -0.23, "Ti52": -0.25, "Ti77": -0.29, "Ti67": -0.31, "Ti78": -0.27, "Ti76": -0.28}, "spin_on_the_near_atoms_muB": 0.0, "shift_of_the_oxide's_bands_eV_by_distance_from_that_interface": {"4 Å": 0.04, "7 Å": 0.03, "10 Å": 0.03, "13 Å": 0.03, "15 Å": 0.03}}, "LAK": {"oxide_edges_nearest_the_defect_in_the_clean_stack_eV": {"valence": -2.32, "conduction": 1.77}, "bader_charges": {"Ti104": 1.73, "Ti52": 1.71, "Ti77": 1.57, "Ti67": 1.56, "Ti78": 1.62, "Ti76": 1.61}, "their_changes_from_the_clean_stack": {"Ti104": -0.23, "Ti52": -0.26, "Ti77": -0.29, "Ti67": -0.31, "Ti78": -0.27, "Ti76": -0.28}, "spin_on_the_near_atoms_muB": 0.0, "shift_of_the_oxide's_bands_eV_by_distance_from_that_interface": {"4 Å": 0.03, "7 Å": 0.02, "10 Å": 0.02, "13 Å": 0.02, "15 Å": 0.02}}, "r²SCAN": {"oxide_edges_nearest_the_defect_in_the_clean_stack_eV": {"valence": -2.21, "conduction": 1.78}, "bader_charges": {"Ti104": 1.67, "Ti52": 1.66, "Ti77": 1.52, "Ti67": 1.51, "Ti78": 1.55, "Ti76": 1.55}, "their_changes_from_the_clean_stack": {"Ti104": -0.23, "Ti52": -0.25, "Ti77": -0.28, "Ti67": -0.29, "Ti78": -0.26, "Ti76": -0.27}, "spin_on_the_near_atoms_muB": 0.0, "shift_of_the_oxide's_bands_eV_by_distance_from_that_interface": {"4 Å": 0.03, "7 Å": 0.02, "10 Å": 0.02, "13 Å": 0.02, "15 Å": 0.02}}, "PBEsol": {"oxide_edges_nearest_the_defect_in_the_clean_stack_eV": {"valence": -1.93, "conduction": 1.55}, "bader_charges": {"Ti104": 1.57, "Ti52": 1.57, "Ti77": 1.44, "Ti67": 1.44, "Ti78": 1.47, "Ti76": 1.47}, "their_changes_from_the_clean_stack": {"Ti104": -0.21, "Ti52": -0.23, "Ti77": -0.26, "Ti67": -0.27, "Ti78": -0.25, "Ti76": -0.25}, "spin_on_the_near_atoms_muB": 0.0, "shift_of_the_oxide's_bands_eV_by_distance_from_that_interface": {"4 Å": 0.03, "7 Å": 0.02, "10 Å": 0.02, "13 Å": 0.02, "15 Å": 0.02}}}, "run_times": ["search of the defect's forms with the learned potential PET-MAD (297 atoms): 174 s on 16 vCPUs (AMD EPYC).", "relaxation with r²SCAN, 2 runs (297 to 298 atoms): 122 to 418 s each on 16 vCPUs (AMD EPYC, Intel Xeon).", "single point with r²SCAN, 4 runs (297 to 298 atoms): 236 to 596 s each on 32 vCPUs (AMD EPYC).", "relaxations with a learned potential, and not DFT (297 atoms): 12 s on one shared H100.", "single point with HSE06, 2 runs (297 to 298 atoms): 178 to 221 s each on one H200.", "single point with LAK, 2 runs (297 to 298 atoms): 547 to 997 s each on 32 vCPUs (AMD EPYC).", "single point with PBEsol, 2 runs (297 to 298 atoms): 417 to 448 s each on 32 vCPUs (AMD EPYC)."]}